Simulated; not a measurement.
{"formula": "NaB15", "space_group": "Imma", "property": "relaxed structure and ground state", "method": {"name": "vdW-DF-cx", "program": "VASP 6.6.1", "in_general": "The crystal is relaxed with density functional theory in VASP, a plane-wave PAW code, using vdW-DF-cx, a nonlocal van der Waals functional, with spin. DFT starts from a learned potential's guess (PET-MAD or PET-OMat) where that lies near the starting structure, and from the starting structure too where the guess goes far. A few collinear magnetic orders are tried wherever a moment survives, and the relaxation keeps the starting symmetry unless such an order lowers it. All this is at 0 K, for perfectly ordered crystals, without zero-point energy, spin–orbit coupling or a Hubbard U. VASP gives the energies, forces and stresses, and our own optimiser moves the atoms and the cell, with the stress corrected for the finite cutoff."}, "values": {"volume_Å3_per_atom": 7.94, "density_g_per_cm3": 2.42, "formation_energy_eV_per_atom": -0.055, "band_gap_eV": 0.0, "magnetic_order": "none"}, "structure": {"cell": {"a": 5.844, "b": 10.302, "c": 8.434}, "sites": [["Na", "4e", 0, 0.25, 0.1612], ["B", "4e", 0, 0.25, 0.7525], ["B", "8h", 0, 0.1014, 0.6529], ["B", "8h", 0, 0.1457, 0.8941], ["B", "8h", 0, 0.1651, 0.4533], ["B", "16j", 0.161, 0.0481, 0.3344], ["B", "16j", 0.2481, 0.0813, 0.5365]], "relaxed_in": "vdW-DF-cx", "starting_structure": "a calculated one from the Materials Project", "before_relaxation": {"space_group": "Imma", "cell": {"a": 5.837, "b": 10.263, "c": 8.427}, "sites": [["Na", "4e", 0, 0.25, 0.1617], ["B", "4e", 0, 0.25, 0.7557], ["B", "8h", 0, 0.1026, 0.6514], ["B", "8h", 0, 0.1452, 0.8965], ["B", "8h", 0, 0.1648, 0.4522], ["B", "16j", 0.1605, 0.0471, 0.3343], ["B", "16j", 0.2473, 0.0815, 0.5357]]}}, "notes_on_the_results": {"notes": ["Relaxed NaB₁₅: space group Imma, 32 atoms in the primitive cell, 7.94 Å³ per atom, 2.42 g/cm³", "Neighbours: Na has 16 B at 2.50 to 2.87 Å [4 more B at 3.20 Å]. B1 has 4 B (2 at 1.61 and 2 at 1.75 Å). B2 has 7 B (6 at 1.75 to 1.81 and 1 at 2.09 Å). B3 has 4 B (1 at 1.61, 2 at 1.72 and 1 at 2.09 Å) and 1 Na at 2.50 Å. B4 has 6 B (1 at 1.75, 1 at 1.81 and 4 at 1.83 Å) and 1 Na at 2.61 Å. B5 has 6 B at 1.76 to 1.88 Å and 2 Na at 2.71 and 2.87 Å. B6 has 6 B at 1.72 to 1.83 Å and 1 Na at 2.82 Å. The shortest Na–Na distance is 3.28 Å.", "Formation energy: −0.055 eV per atom, from bcc Na (space group Im-3m) and α-rhombohedral B (space group R-3m).", "Magnetism: no moments survive from a start with parallel spins.", "Band gap (vdW-DF-cx): none, as the valence and conduction bands overlap, by at least 0.09 eV. The density of states at the Fermi level, averaged over about 0.1 eV, is under 0.02 per eV per atom."]}, "run_times": {"this_calculation": ["The learned potential PET-MAD, first guess at the structure, which DFT may not use (32 atoms): 14 s on 4 vCPUs (Intel Xeon).", "VASP, vdW-DF-cx single point, 3 runs (32 atoms): from 49 s (24 k-points, spin-polarised, light settings) to 93 s (192 k-points) on 32 vCPUs, summing to 3.5 min.", "The learned potential PET-OMat, finite-difference Hessian to precondition DFT's relaxation, 2 runs (32 atoms): 11 s each on 4 vCPUs (AMD EPYC).", "VASP, vdW-DF-cx relaxation, 2 runs (32 atoms, 3 steps): 94 s (45 k-points) and 2.5 min (192 k-points) on 32 vCPUs (AMD EPYC).", "VASP, vdW-DF-cx single point with band energies (32 atoms, 192 k-points, bands at 416 k-points): 6.3 min on 32 vCPUs (AMD EPYC).", "Together these used 7.4 vCPU-hours."]}}